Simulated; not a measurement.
{"formula": "Ba2Sr2Zn3", "space_group": "R-3m", "property": "magnetic ground state among collinear orders", "method": {"name": "r²SCAN", "program": "dft", "known_error": "On metals with no moment on V to Ni or in an f shell in our tests, it told rightly whether a magnet has a net moment or is an antiferromagnet in 4 of 7, gave moments to 7 of 18 that have no magnetic order, and made weak magnets' moments several times too large. Its competing phases and elements may have used any of our builds. Put on one zero, their energies agreed within 0.13 meV per atom in nine of ten, but about one magnetic run in fifty ended in another state."}, "notes": ["The moments are spins alone, and a site's is that within a sphere whose radius is about 0.4 of its atom's shortest bond.", "A label such as Zn1 counts that element's sites, in the structure's order.", "The polarisation is averaged over about 0.1 eV."], "caution": "Some of these results are doubtful; see the notes after them.", "structure": {"cell": {"a": 5.588, "c": 28.022}, "sites": [["Ba", "6c", 0, 0, 0.1228], ["Sr", "6c", 0, 0, 0.3715], ["Zn", "3a", 0, 0, 0], ["Zn", "6c", 0, 0, 0.2545]], "relaxed_in": "r²SCAN", "starting_structure": "a calculated one from the Alexandria database"}, "values": {"magnetic_order": "ferromagnetic", "kind_of_order_is_decided_in_this_method": false, "net_moment_μB_per_formula_unit": 0.29, "magnetisation_T": 0.013, "site_moments_μB": {"Zn1": -0.04, "Zn2": 0.07}, "spin_polarisation_at_fermi_level_percent": 3, "list_of_orders": [{"order": "parallel spins", "energy_meV_per_magnetic_atom": 0}, {"order": "no moments", "energy_meV_per_magnetic_atom": 3.6}]}, "ground_state": {"method": "r²SCAN", "program": "dft", "energy_above_hull_meV_per_atom": 61}, "notes_on_the_results": {"notes": ["By their coarse meshes of k-points, the list's energies can be several meV off.", "The magnetic order is undecided, since the lowest states are too close to rank with confidence. The values are for one of them. DFT often gives a metal weak moments that the real one lacks, so this one's may not be real.", "No state is clearly lower than this one, of those found from seven collinear starts. The list's distances and energies, per Zn, are from rougher runs with fewer k-points, on the structure relaxed from parallel spins. With the two compared states relaxed and with the full k-points, the best other state lies 3.3 meV per Zn higher. One rougher run, whose opposed spins are slight within the atomic spheres, ended 1.1 meV per Zn below parallel spins, and isn't counted among the other states."]}}